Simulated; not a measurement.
{"formula": "Y4Bi2AsTe", "space_group": "P2/m", "property": "Bader charges", "method": {"name": "r²SCAN+rVV10, with Bader's analysis of the density", "program": "our DFT code", "known_error": "In our tests on over 100 crystals, our DFT code's and VASP's mean charges of an element differed by 0.01 e in the median, and by about 0.3 e at most, in perchlorates, where our DFT code's match a calculation with all the electrons."}, "notes": ["Sites are numbered by element in the order of the structure's list, and are given only where an element's atoms differ by 0.05 e or more.", "A Bader charge is not an oxidation state: in a salt it's usually smaller, and in an alloy it also counts how the atoms share the space.", "Our own script averages the atoms' charges, and gives any maximum of the density on a bond between two like atoms of a non-metal or metalloid to those atoms.", "Electrons between the atoms, as in an electride, count as an atom's unless the density has a maximum there.", "The values leave out spin–orbit coupling."], "values": {"mean_charges_e": {"Y": 1.72, "Bi": -1.72, "As": -1.95, "Te": -1.5}, "charges_of_unlike_sites_e": {"Bi1": -1.75, "Bi2": -1.68}, "mean_basin_volumes_Å3": {"Y": 16.9, "Bi": 43.0, "As": 36.6, "Te": 40.4}}, "structure": {"cell": {"a": 7.526, "b": 4.326, "c": 7.509, "beta": 109.39}, "sites": [["Y", "2m", 0.2332, 0, 0.7352], ["Y", "2n", 0.2381, 0.5, 0.2569], ["Bi", "1a", 0, 0, 0], ["Bi", "1e", 0.5, 0.5, 0], ["As", "1f", 0, 0.5, 0.5], ["Te", "1g", 0.5, 0, 0.5]], "relaxed_in": "r²SCAN+rVV10", "starting_structure": "a calculated one from the Alexandria database"}, "ground_state": {"method": "r²SCAN+rVV10", "program": "our DFT code", "energy_above_hull_meV_per_atom": 45, "magnetic_order": "none"}, "run_times": {"this_property": ["Our DFT code, r²SCAN+rVV10 single point with Bader charges (8 atoms, 384 k-points): 17 s on 16 vCPUs (AMD EPYC)."]}}